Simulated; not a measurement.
{"formula": "CsCa2Br5", "space_group": "Immm", "property": "Bader charges", "method": {"name": "r²SCAN+rVV10, with Bader's analysis of the density", "program": "our DFT code", "known_error": "In our tests on over 100 crystals, our DFT code's and VASP's mean charges of an element differed by 0.01 e in the median, and by about 0.3 e at most, in perchlorates, where our DFT code's match a calculation with all the electrons."}, "notes": ["A Bader charge is not an oxidation state: in a salt it's usually smaller, and in an alloy it also counts how the atoms share the space.", "Our own script averages the atoms' charges, and gives any maximum of the density on a bond between two like atoms of a non-metal or metalloid to those atoms.", "The remaining notes are on the crystal's structure and ground state.", "The gap of a halide in r²SCAN+rVV10 is typically 25 to 35% too narrow, by our tests."], "values": {"mean_charges_e": {"Cs": 0.85, "Ca": 1.58, "Br": -0.8}, "mean_basin_volumes_Å3": {"Cs": 37.7, "Ca": 13.9, "Br": 38.1}}, "structure": {"cell": {"a": 4.432, "b": 7.441, "c": 15.565}, "sites": [["Cs", "2a", 0, 0, 0], ["Ca", "4j", 0.5, 0, 0.3154], ["Br", "2d", 0.5, 0, 0.5], ["Br", "8l", 0, 0.2594, 0.3427]], "relaxed_in": "r²SCAN+rVV10", "starting_structure": "a calculated one from the Alexandria database"}, "ground_state": {"method": "r²SCAN+rVV10", "program": "our DFT code", "energy_above_hull_meV_per_atom": 24, "magnetic_order": "none"}, "run_times": {"this_property": ["Our DFT code, r²SCAN+rVV10 single point with Bader charges (8 atoms, 160 k-points): 36 s on 4 vCPUs (Intel Xeon)."]}}